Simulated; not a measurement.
{"material": "amorphous Hf₆₈Al₁₉Si₁₃ oxide", "family": "amorphous high-κ oxides", "design": {"base": "Hf", "second": "Al", "second_percent": 19, "third": "Si", "third_percent": 13, "fourth": null, "fourth_percent": 0, "nitrogen": 0}, "nominal_atomic_percent": {"Al": 6.54, "Hf": 23.41, "O": 65.58, "Si": 4.48}, "method": "One cell of this glass, which learned potentials quenched from the melt and DFT then relaxed. One cell's values scatter about the glass's. Springs kept the hot anions from pairing. So fast a quench leaves more disorder than a real glass has, and the composition may really crystallise or unmix. VASP then calculated the cells in r²SCAN+rVV10 at one k-point, without spin. A cell counts as relaxed if no force is over 0.15 eV/Å. A learned potential proposes how the ions follow a strain or a field, and directions in which it slides are pinned. That can leave one cell's modulus a fifth too high. The moduli are Voigt's averages, an upper bound. Neighbours are counted within 1.32 times the cation's usual distance to its three nearest anions, and their means are over the cations. The mean bond length averages each kind of bond's median. The formation energy is from the elements' crystals and molecules, whose runs had their own cutoff and k-meshes, with no correction. The electrons' responses are plain r²SCAN's. The spectrum is of independent electrons on a finer mesh, with the empty bands raised by HSE06's shift. Tauc's line is fitted where α is 30,000 to 200,000 per cm, and no gap is given where it ends well below the cells' lowest transitions. The index is at 633 nm, from ε∞ in a finite field, with that spectrum's dispersion.", "check_against_measurements": {"summary": "Against measurements on dense films and bulk glasses of oxides and oxynitrides, this method's mean error, and its root-mean-square error in a change, were: density 1% low and 5% (45 cases); Young's modulus 18% low and 21% (29 cases); index 1% high and 3% (34 cases); dielectric constant κ 3% low and 37% (76 cases); Tauc gap 13% low and 23% (31 cases, and 1 with no value). Over amorphous materials of all sorts, they were 1% high and 2% for 50 bond lengths, and 1% high and 13% for 53 coordination numbers. No formation energy or thermal conductivity was compared.", "properties": {"density": {"bar": "met", "least_change_taken_as_resolved": "12%"}, "Young's modulus": {"bar": "missed, with an error in a change of 21% (23% among films), against a bar of 11% and 64% for predicting no change", "least_change_taken_as_resolved": "26%"}, "refractive index": {"bar": "missed, with an error in a change of 4.1% among films, against a bar of 3.5% and 19% for predicting no change", "least_change_taken_as_resolved": "7%"}, "dielectric constant κ": {"bar": "missed, with an error in a change of 37% (45% among films), against a bar of 15% and 90% for predicting no change", "least_change_taken_as_resolved": "57%"}, "Tauc gap": {"bar": "missed, with an error in a change of 23%, against a bar of 9% and 39% for predicting no change", "least_change_taken_as_resolved": "26%"}, "mean bond length": {"bar": "missed, with an error in a change of 2.7% among films, against a bar of 2% and 22% for predicting no change", "least_change_taken_as_resolved": "4%"}, "mean coordination number": {"bar": "missed, with an error in a change of 13% (15% among films), against a bar of 10% and 69% for predicting no change", "least_change_taken_as_resolved": "17%"}}}, "atoms_in_the_cell": {"Al": 6, "Hf": 24, "O": 67, "Si": 5}, "density_g_per_cm3": 7.507, "youngs_modulus_gpa": 129.349, "mean_coordination": 5.686, "mean_bond_length_angstrom": 2.008, "formation_energy_ev_per_atom": -3.525, "static_dielectric_constant": 13.638, "refractive_index": 1.944, "tauc_gap_ev": 5.809, "bulk_modulus_gpa": 106.14, "shear_modulus_gpa": 49.869, "electronic_dielectric_constant": 3.685, "hse06_gap_between_levels_at_gamma_ev": 5.627, "failures": [], "structure_from_the_learned_potential": {"cubic_cell_side_angstrom": 10.814, "positions_angstrom": {"Al": [[10.195, 1.844, 3.162], [5.152, 5.063, 7.196], [2.74, 8.183, 0.525], [6.753, 8.866, 2.089], [5.324, 3.818, 4.633], [7.176, 6.004, 1.004]], "Hf": [[9.73, 10.596, 5.307], [8.022, 8.943, 10.328], [1.348, 5.902, 2.534], [10.575, 2.629, 6.897], [10.352, 6.687, 10.346], [10.56, 9.87, 8.2], [4.462, 8.236, 6.667], [0.31, 3.532, 10.45], [2.85, 3.159, 2.14], [2.525, 6.509, 8.822], [10.299, 9.107, 2.364], [3.54, 8.765, 3.76], [0.834, 7.867, 5.843], [6.171, 3.05, 1.499], [3.307, 10.339, 8.863], [6.134, 0.056, 4.208], [8.458, 7.312, 7.21], [1.969, 4.659, 5.689], [3.674, 2.704, 9.434], [6.739, 7.093, 4.439], [7.985, 1.867, 9.28], [4.921, 0.159, 0.897], [8.947, 4.564, 4.779], [7.072, 10.077, 7.382]], "O": [[4.207, 4.635, 5.732], [7.714, 4.447, 1.7], [7.591, 0.237, 5.542], [8.224, 10.62, 9.107], [9.94, 2.633, 1.347], [6.555, 1.324, 7.792], [2.943, 8.46, 8.182], [6.87, 5.507, 7.256], [0.816, 5.262, 9.487], [8.498, 9.123, 1.553], [4.403, 6.495, 7.755], [1.662, 3.194, 7.068], [8.624, 3.646, 6.779], [1.378, 10.679, 8.872], [7.004, 1.782, 0.154], [8.199, 6.938, 10.79], [6.702, 7.081, 2.319], [3.805, 1.319, 7.618], [10.061, 5.085, 3.023], [1.273, 4.158, 1.354], [9.699, 0.141, 3.236], [6.302, 9.532, 0.451], [4.399, 2.934, 0.563], [10.809, 7.214, 1.55], [2.233, 4.146, 3.753], [10.727, 4.342, 5.631], [10.54, 7.725, 7.57], [7.403, 3.771, 9.182], [5.733, 5.147, 0.478], [9.796, 0.772, 7.287], [6.768, 4.889, 4.51], [6.596, 8.11, 6.256], [5.125, 9.737, 7.864], [10.392, 8.68, 4.315], [2.557, 7.75, 2.246], [0.92, 10.2, 1.464], [8.633, 6.545, 5.291], [8.822, 3.044, 3.408], [9.895, 2.64, 9.063], [2.728, 8.404, 5.588], [3.546, 4.811, 9.742], [1.92, 2.409, 10.13], [3.966, 7.074, 10.644], [9.769, 4.913, 0.464], [5.013, 9.568, 2.557], [7.136, 9.107, 3.814], [4.742, 9.974, 5.196], [4.519, 0.906, 9.906], [4.822, 3.423, 3.027], [3.23, 1.0, 1.822], [4.786, 7.279, 4.628], [0.572, 9.857, 6.319], [5.035, 3.433, 7.888], [5.474, 2.179, 5.482], [7.327, 8.27, 8.59], [6.043, 1.167, 2.452], [3.351, 5.277, 1.656], [9.078, 5.764, 8.45], [9.976, 8.734, 9.91], [1.271, 6.4, 4.441], [3.441, 9.709, 0.046], [1.166, 1.779, 2.763], [1.821, 6.209, 6.96], [8.86, 9.274, 6.747], [2.226, 10.261, 3.678], [1.487, 7.546, 10.267], [10.434, 1.728, 5.05]], "Si": [[9.338, 4.077, 1.902], [1.843, 0.332, 2.404], [5.199, 1.98, 7.089], [8.027, 4.613, 7.993], [4.17, 5.539, 0.295]]}}, "structure_relaxed_by_dft": {"cubic_cell_side_angstrom": 10.776, "positions_angstrom": {"Al": [[10.167, 1.833, 3.155], [5.138, 5.038, 7.168], [2.733, 8.184, 0.513], [6.721, 8.849, 2.096], [5.288, 3.799, 4.582], [7.149, 5.991, 0.996]], "Hf": [[9.708, 10.54, 5.288], [7.985, 8.919, 10.303], [1.349, 5.887, 2.537], [10.567, 2.6, 6.906], [10.312, 6.681, 10.3], [10.531, 9.844, 8.201], [4.442, 8.2, 6.632], [0.274, 3.53, 10.434], [2.81, 3.145, 2.035], [2.492, 6.492, 8.782], [10.275, 9.072, 2.353], [3.549, 8.75, 3.737], [0.843, 7.829, 5.853], [6.133, 3.066, 1.46], [3.298, 10.292, 8.817], [6.112, 0.088, 4.185], [8.434, 7.271, 7.202], [1.97, 4.628, 5.648], [3.557, 2.696, 9.34], [6.734, 7.07, 4.422], [7.928, 1.832, 9.246], [4.955, 0.228, 0.849], [8.912, 4.53, 4.791], [7.053, 10.02, 7.335]], "O": [[4.186, 4.601, 5.709], [7.672, 4.443, 1.711], [7.583, 0.223, 5.52], [8.201, 10.573, 9.066], [9.862, 2.618, 1.325], [6.525, 1.307, 7.75], [2.885, 8.432, 8.108], [6.855, 5.481, 7.257], [0.81, 5.246, 9.459], [8.463, 9.087, 1.561], [4.383, 6.466, 7.72], [1.696, 3.204, 7.16], [8.604, 3.615, 6.793], [1.378, 10.721, 8.841], [6.876, 1.689, 0.125], [8.169, 6.921, 10.743], [6.671, 7.061, 2.312], [3.765, 1.299, 7.54], [9.998, 5.091, 3.035], [1.192, 4.19, 1.384], [9.676, 0.131, 3.216], [6.269, 9.497, 0.449], [4.394, 2.926, 0.499], [10.776, 7.19, 1.555], [2.241, 4.114, 3.717], [10.71, 4.273, 5.629], [10.527, 7.684, 7.62], [7.377, 3.748, 9.209], [5.716, 5.143, 0.447], [9.754, 0.754, 7.259], [6.742, 4.854, 4.516], [6.589, 8.068, 6.236], [5.111, 9.694, 7.841], [10.377, 8.641, 4.303], [2.573, 7.729, 2.233], [0.951, 10.142, 1.432], [8.623, 6.51, 5.285], [8.8, 3.026, 3.413], [9.861, 2.607, 9.036], [2.723, 8.371, 5.543], [3.525, 4.786, 9.667], [1.929, 2.429, 10.356], [3.944, 7.064, 10.567], [9.71, 4.912, 0.466], [5.019, 9.591, 2.556], [7.116, 9.076, 3.818], [4.744, 9.939, 5.194], [4.452, 0.945, 9.825], [4.79, 3.428, 2.969], [3.254, 0.998, 1.807], [4.78, 7.255, 4.609], [0.586, 9.807, 6.323], [5.02, 3.41, 7.856], [5.456, 2.157, 5.435], [7.308, 8.229, 8.562], [6.045, 1.206, 2.451], [3.312, 5.248, 1.591], [9.063, 5.729, 8.448], [9.951, 8.743, 9.927], [1.267, 6.353, 4.453], [3.467, 9.688, 0.022], [1.155, 1.775, 2.711], [1.816, 6.175, 6.922], [8.859, 9.217, 6.734], [2.23, 10.237, 3.661], [1.478, 7.545, 10.228], [10.427, 1.705, 5.038]], "Si": [[9.293, 4.073, 1.911], [1.859, 0.336, 2.371], [5.17, 1.963, 7.047], [8.002, 4.58, 8.008], [4.154, 5.527, 0.247]]}}, "run_times": ["melt and quench on the learned potential PET-MAD-S 1.6 (with VASP's single points, to correct its pressure), 6 runs (96 to 102 atoms): 7,117 to 7,586 s each on 4 vCPUs (AMD EPYC).", "r²SCAN+rVV10 relaxation in VASP, 6 runs (96 to 102 atoms): 262 to 617 s each on 16 vCPUs (AMD EPYC, Intel Xeon).", "r²SCAN response to a field in VASP, 4 runs (96 to 102 atoms): 1,375 to 2,341 s each on 16 vCPUs (AMD EPYC).", "r²SCAN+rVV10 force constants in VASP, 4 runs (96 to 102 atoms): 711 to 1,294 s each on 16 vCPUs (AMD EPYC).", "r²SCAN+rVV10 elastic constants in VASP, 6 runs (96 to 102 atoms): 1,324 to 2,202 s each on 16 vCPUs (AMD EPYC, Intel Xeon).", "HSE06 levels in VASP, 4 runs (96 to 102 atoms): 158 to 282 s each on 16 vCPUs (AMD EPYC).", "r²SCAN optical spectrum in VASP, 4 runs (96 to 102 atoms): 450 to 1,132 s each on 16 vCPUs (AMD EPYC, Intel Xeon)."]}